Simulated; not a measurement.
{"film": "amorphous InGaZnO₄ (cooled at 3 K/ps)", "defect": "one H in an oxygen vacancy", "method": "Plane-wave PAW DFT in VASP 6.6.1, with the potentials In_d, Ga_d_GW, Zn, O and H, at 450 eV, in a periodic amorphous cell of about 72 metal atoms, made self-consistent at the one k-point (¼, ¼, ¼). Each run begins with a rough one in PBEsol, which in a charged cell gives a BRMIX warning, as it starts from neutral atoms. Every run is a single point at a structure that r²SCAN relaxed in our DFT code, in a cell that a learned potential had quenched. A defect's structure is a minimum from a search about one site. It needn't be the lowest there, nor its charge the stable one. The cell has one defect for about 100 O, and a uniform background cancels any charge. Its O are matched to the perfect film's by the least movement, which also names any vacant site, and a distance from the defect is from the nearest of that site and its H. r²SCAN and LAK are meta-GGAs, and HSE06 is a screened hybrid. A shift is a core electron's binding energy, as XPS sees it, less its element's mean in the perfect cell. An initial-state shift has no hole, and is that of the depth of r²SCAN's 1s level, for the metals too. A shift with the hole comes from the cost in total energy of taking an electron from one atom's O 1s, In 3d, Ga 2p or Zn 2p shell and out of the cell, while the valence electrons relax, without spin, and the atoms and the other core electrons are held. That cost less the 1s level's depth is set against its mean over eight O, or two atoms of that metal, drawn at random from the perfect cell, and the difference is added to the initial-state shift. A defect's cell is aligned with the perfect one on the levels of the half of the atoms that lie furthest from the defect. The atoms described are any hydroxyl's O, the nearest metal to any H on metal and, where electrons are trapped, the nearby metal or pair of metals whose spheres gain most s electrons in r²SCAN. Beside an H, those must also match the metals that hold the electrons in our DFT code. If that leaves no O or no metal, the most changed one is added, which is that within 4 Å whose 1s level the defect moves most, up or down. In, Ga and Zn count as bonded to O within 2.65, 2.35 and 2.5 Å, and to H within 2.45, 2.2 and 2.25, and H to O within 1.3.", "film's_making": "The film is modelled by 8 cubic, periodic and stoichiometric cells of 168 atoms, with no surface and no hydrogen of their own. A learned potential cooled each from a melt, at 3 K/ps from 1,900 to 700 K, at no pressure. r²SCAN relaxed the cells to zero pressure, though a cube keeps a shear stress of about 1 GPa, and aged them: it put a vacancy (neutral, and +2) or a proton at each O, or a hydride beside each metal atom, relaxed, undid that and relaxed again, and kept any form that was over 0.04 eV lower with no O–O or metal–metal bond. A wider search can still find lower ones. A sputtered or ALD film isn't made so, and its structure may differ.", "known_errors": "An initial-state shift can have the wrong sign beside a defect: in our first 450 or so defects, r²SCAN's hole added 0.4 to 1.0 eV at a hydroxyl, and took 0.3 to 1.0 eV from a metal with trapped electrons, 0.2 ± 0.1 from a hydride's metal and 0.1 ± 0.2 from an O beside a vacancy. Beside a charged defect that was alone, with no free carriers, the shifts would be roughly 0.2 eV higher for each positive charge and lower for each negative one, which can be 100% of them, and that isn't added. The few drawn atoms leave the zero of the shifts with a hole unsure by about 0.04 eV, or 8% of a shift of 0.5 eV. In five defects' cells, a cutoff of 600 eV or four k-points moved r²SCAN's shifts by at most 0.01 eV, or 2% of their mean size. Between gases, such shifts were within about 5% of those of PySCF with all electrons, though each metal had only two or three gases. No larger cell was tried, and no second code has repeated a film.", "lab_check": "Against hydroxyls' measured O 1s shifts in eight crystalline hydroxides and oxyhydroxides, r²SCAN's were 14% (0.16 eV) off on average, mostly too small, which passes our bar of 25%. LAK's and HSE06's were 12% off. In amorphous InGaZnO₄, ZnGa₂O₄ and ZnAl₂O₄, seven separations of O 1s from a metal's line, less the same in that metal's own oxide, were 92% (0.23 eV) off in r²SCAN, which misses that bar, though the sources themselves scatter by 0.1 to 0.3 eV. The shifts of metal–metal bonds in GaSe and InSe had the right sign and were 33% too small, but are too few for a test. No shift at a vacancy or a hydride was checked.", "series": "XPS shifts: single H atoms in oxygen vacancies in amorphous InGaZnO₄ (cooled at 3 K/ps)", "cell": {"name": "cell 2, site 154", "atoms_with_no_defect": "In24 Ga24 Zn24 O96", "side_Å": 12.95, "film's_density_g/cm³": 5.88}, "charge": "+1", "hydrogen_is": "H on metal", "metals_about_the_vacant_site_in_the_perfect_film": "InGa2", "atoms_within_4_Å_of_the_defect_or_described_below,_by_their_numbers_in_this_cell,_xyz_in_Å": "the vacant site: -0.37 -0.56 -0.05; H 167: 0.00 0.00 0.00; Ga 31: -1.05 0.12 -1.21; O 74: -1.17 -1.98 -0.93; Ga 42: 0.09 -2.50 0.31; In 16: 1.41 0.26 1.43; O 85: 0.84 -1.69 1.86; O 91: -1.00 2.21 -1.13; O 131: 1.31 2.24 0.85; O 153: -2.88 0.31 -1.01; O 99: -0.47 -0.03 -2.97; O 112: -2.13 -1.27 2.27; O 150: 3.04 -0.44 0.36; O 94: 1.77 1.53 -2.07; In 4: -3.31 -0.14 1.04; Ga 34: -0.06 3.25 0.11; O 141: -0.35 0.86 3.18; O 146: 1.39 -3.28 -0.76; Ga 30: 1.44 0.08 -3.11; O 93: -0.67 -3.85 1.30; O 164: -2.76 2.06 1.20; Zn 50: 0.38 2.85 -2.50; O 98: 2.32 -1.45 -2.76; Zn 69: -3.02 2.45 -0.73", "about_this_form": ["The film doesn't go back once this defect is undone, so its changes include a lasting rearrangement."], "atoms": [{"line": "O 1s of atom 85", "is": "the most changed O within 4 Å", "neighbours_(and_how_many_O_each_metal_has)": "Ga at 1.85 Å (4 O), Ga at 1.90 Å (4 O), In at 2.08 Å (5 O)", "from_the_defect_Å": 2.53, "in_the_perfect_film": "Ga at 1.80 Å (4 O), Zn at 1.99 Å (4 O), In at 2.16 Å (6 O)", "moved_from_there_Å": 0.47, "initial-state_shift_in_r²SCAN_eV": 0.76, "of_which_the_change_from_the_perfect_film_eV": 1.09, "shift_with_the_hole_eV": {"r²SCAN": 0.89, "LAK": 0.92, "HSE06": 0.93}}, {"line": "Ga 2p of atom 31", "is": "the nearest metal to an H on metal", "neighbours": "O at 1.86, 1.86, 2.10 and 2.12 Å; H at 1.61 Å; nearest metal Zn at 3.09 Å", "from_the_defect_Å": 1.5, "in_the_perfect_film": "O at 1.84, 1.85, 1.86 and 1.87 Å; nearest metal Zn at 2.95 Å", "moved_from_there_Å": 0.43, "initial-state_shift_in_r²SCAN_eV": 0.65, "of_which_the_change_from_the_perfect_film_eV": 0.24, "shift_with_the_hole_eV": {"r²SCAN": 0.44, "LAK": 0.48, "HSE06": 0.45}}], "other_atoms_within_4_Å": {"columns": "the atom (and its neighbours), its distance from the defect in Å, its initial-state shift in r²SCAN, and the change in that from the perfect film, in eV", "rows": ["O 74 (InGa2, was In2Ga) 1.85 0.10 0.54", "Ga 42 (4 O) 2.03 0.38 0.35", "In 16 (5 O and 1 H, was 6 O) 2.03 0.31 0.66", "O 91 (Ga2Zn2) 2.68 0.35 -0.47", "O 131 (In2Ga) 2.73 -0.03 0.15", "O 153 (In2GaZn) 2.83 0.46 0.24", "O 99 (Ga3) 2.97 0.74 -0.08", "O 112 (In2Ga) 3.00 0.02 0.20", "O 150 (In3) 3.09 -0.55 0.15", "O 94 (GaZn2) 3.12 -0.18 -0.25", "In 4 (5 O) 3.16 -0.05 -0.07", "Ga 34 (4 O) 3.25 0.22 -0.07", "O 141 (In3Ga, was In2Ga) 3.31 0.31 0.72", "O 146 (InGaZn2) 3.32 0.14 0.00", "Ga 30 (4 O) 3.43 -0.21 -0.20", "O 93 (InGa2) 3.57 0.38 0.19", "O 164 (InZn2) 3.64 -0.39 -0.13", "Zn 50 (4 O) 3.81 0.08 -0.27", "O 98 (In2Ga) 3.89 -0.27 -0.29", "Zn 69 (4 O, was 5 O) 3.96 -0.04 -0.03"]}, "initial-state_shifts_in_r²SCAN_of_the_cell's_95_O": {"mean_change_from_the_perfect_film_of_the_14_within_4_Å_eV": 0.15, "greatest_eV": {"here": 1.12, "at_the_same_sites_in_the_perfect_film": 0.99}, "number_over_+0.8_eV": {"here": 3, "at_the_same_sites_in_the_perfect_film": 5}}, "rough_addition_to_the_shifts_beside_the_defect_if_it_were_alone,_with_no_background_or_free_carriers,_as_a_point_charge_in_the_film's_calculated_static_permittivity_eV": 0.2, "mean_seconds_for_one_hole_on_16_vCPUs,_with_the_last_two_starting_from_r²SCAN's_orbitals": {"the start in PBEsol": 259, "r²SCAN": 444, "LAK": 535, "HSE06": 2840}, "run_times": ["r²SCAN ground state, with core levels and field gradients, in VASP, 2 runs (168 atoms): 750 to 777 s each on 16 vCPUs (AMD EPYC).", "single points with a core hole in r²SCAN, then LAK, then HSE06, in VASP, 2 runs (168 atoms): 3,144 to 5,016 s each on 16 vCPUs (AMD EPYC).", "LAK ground state, with core levels and field gradients, in VASP (168 atoms): 659 s on 16 vCPUs (Intel Xeon).", "HSE06 ground state, with core levels and field gradients, in VASP (168 atoms): 4,816 s on 16 vCPUs (Intel Xeon)."]}